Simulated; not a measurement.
{"formula": "Sr4Bi2O", "space_group": "I4mm", "property": "a calculation that gave no result", "of": {"calculation": "the vibrations' shifts with pressure"}, "method": {"name": "the vibrations' shifts with pressure, for the crystal as relaxed in r²SCAN+rVV10", "program": "dft"}, "notes": ["The remaining notes are on the crystal's structure and ground state.", "Without spin–orbit coupling, the gap in r²SCAN+rVV10 of a compound of Pb, Bi or Po can be far wider than the real one, as it is in PbTe and Bi₂Te₃.", "With spin–orbit coupling a gap in r²SCAN+rVV10 is usually too narrow, so it needn't be nearer the real one than the gap without."], "structure": {"cell": {"a": 4.995, "c": 17.521}, "sites": [["Sr", "2a", 0, 0, 0], ["Sr", "2a", 0, 0, 0.3353], ["Sr", "4b", 0, 0.5, 0.1631], ["Bi", "2a", 0, 0, 0.5253], ["Bi", "2a", 0, 0, 0.8028], ["O", "2a", 0, 0, 0.1549]], "relaxed_in": "r²SCAN+rVV10", "starting_structure": "a calculated one from the Materials Project"}, "ground_state": {"method": "r²SCAN+rVV10", "program": "dft", "energy_above_hull_meV_per_atom": 0, "magnetic_order": "none"}, "notes_on_the_results": {"notes": ["No shifts with pressure are given, since the structure rearranges, with atoms moving by up to 0.14 Å."]}, "run_times": {"this_calculation": ["r²SCAN+rVV10 relaxation in a fixed cell, 7 runs (7 atoms, 243 k-points): from 7 s (1 step) to 20 s (7 steps) on 16 vCPUs (AMD EPYC), summing to 1.7 min."]}}